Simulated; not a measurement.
{"material": "amorphous SiO₂/largely crystalline HfO₂ with an oxide layer of 50% Ca and 50% Ce, at 10.9×10¹⁴ cations/cm²", "family": "thinner and thicker dipole layers between amorphous silica and largely crystalline hafnia", "design": {"dopant": "Ca", "codopant": "Ce", "share": 50, "cations": 12}, "added_cations_1e14_per_cm2": {"Ca": 5.44, "Ce": 5.44}, "method": "Learned potentials made this structure. NEP89 quenched the two films, and PET-MAD relaxed them, and then, with every mass set to 25 u, melted the middle of the stack at 5000 K, held it at 3200 K for 4.5 ps, cooled it to 1400 K in 9 ps and then to 100 K, and relaxed it. r²SCAN at 500 eV (PAW, Γ point, dipole correction) then relaxed it for up to 12 steps, towards 0.12 eV/Å. Atoms tagged 0 stayed where the potentials put them, and those tagged 2 moved as one body. The undoped stacks' and crystalline oxides' values were calculated beforehand in the DFT code, with the same PAW files. A threshold shift is the vacuum step of a blank, which is the same stack with a layer of HfO₂, less this stack's. The blank's layer has as many cations as this one. What HSE06 adds to the blank is taken from a blank with eight. No cell was tested for whether bonds still join the silica to the hafnia.", "check_against_measurements": "At this dose the method failed its check. With La, Al and Y, mean shifts from the blank were 0.37 V off, where predicting no shift gives 0.29, though the three came out in the measured order. From the stack with no layer, which wasn't the check's zero, they were 0.20 V off. The measured values were interpolated or scaled from other doses, and the other elements and quantities are unchecked at this one. No measured shift was compared for Ca. No measured shift was compared for Ce.", "limits": "There is no silicon channel, gate metal or fixed charge, and the layer was put at the interface by hand. The potentials have no explicit long-range electrostatics. PET-MAD's energies favour large dipoles more than r²SCAN's do, so it probably exaggerates differences between layers. The slab's free faces can set its gap. The melt's height is fixed by an assumed volume for each oxide, which the added thickness mostly repeats.", "note": "This is one small glass. Its step scatters from glass to glass by 0.6 to 1.2 V, depending on the layer, so only the mean of many is a prediction. A state's shares are as the DFT code divides it among the atoms, and another division would give other shares.", "zero_of_the_shifts": "The blank only adds HfO₂ to HfO₂, which should shift nothing, yet its vacuum step lies 0.41 ± 0.05 V from that of the stack with no layer, for an unknown cause. So the zero of these shifts is unsure by about that much, and those from the blank were mostly more negative than the measured ones.", "threshold_shift_of_all_cells_V": {"mean": -0.842, "standard_error": 0.06, "cells": 122, "mean_from_the_stack_with_no_layer": -0.416}, "r2SCAN": {"vacuum_step_hafnia_less_silica_eV": -0.661, "slab_gap_eV": 1.1, "highest_filled_state_shares": {"Si": 0.0, "O": 0.94, "Hf": 0.06, "Ca": 0.0, "Ce": 0.0}, "lowest_empty_state_shares": {"Si": 0.0, "O": 0.04, "Hf": 0.0, "Ca": 0.0, "Ce": 0.96}, "threshold_shift_V": 0.018, "largest_force_left_eV_per_angstrom": 0.106, "dopants": {"Ca": {"effective_coordination_number": 4.74, "oxygen_bond_angstrom": 2.357, "share_of_its_oxygens_on_Si": 0.38, "share_of_its_oxygens_on_Hf": 0.58}, "Ce": {"effective_coordination_number": 4.89, "oxygen_bond_angstrom": 2.209, "share_of_its_oxygens_on_Si": 0.46, "share_of_its_oxygens_on_Hf": 0.36}}, "Si_O_Si_bridges": 39, "oxygens_on_one_Si": 18, "O_O_bonds": 0}, "structure_from_the_learned_potentials": {"cell_angstrom": [10.5, 10.5, 31.0], "elements": "Si Si O O Si O Si O Si Si O O O O O O Si O O Si O O Si O O O O O Si O O O O Si O O Si Si O O Si O Si Si O O Si Si O O O O O O Si O O O O O O O Si O O Si O Si Si O O Si O O O O O O Hf O Hf O O O Hf O O O O O O O Hf O O Hf O O O Hf O Hf Hf Hf Hf O Hf O Hf Hf O Hf O O O O O Hf O O Hf Hf O O Hf Hf O O O O O O O O O Hf Hf O O O Hf O Hf Hf O Ca O O O O Ca Ce O Ce Ce Ca O O Ca O O O O Ce Ce O Ca O O O Ca O O Ce", "tags": "010100001110000111011110010011111110011000011100010101100011100111101110222111122111211111221222111121221221211221212112212121111211122211211112111111111111111111111111111111", "positions_angstrom": [[4.026, 0.804, 6.32], [8.945, 4.241, 10.982], [7.85, 9.579, 5.474], [6.932, 7.356, 9.979], [6.425, 9.243, 6.232], [7.815, 1.216, 8.688], [9.622, 6.257, 6.15], [5.628, 2.714, 8.968], [3.618, 8.615, 9.861], [2.819, 2.34, 11.105], [0.755, 6.233, 11.824], [0.784, 2.546, 5.63], [5.471, 4.987, 5.681], [0.204, 5.222, 5.449], [9.85, 6.064, 7.768], [4.515, 7.625, 8.856], [6.944, 2.082, 9.742], [2.38, 9.564, 9.337], [6.724, 6.075, 7.742], [5.848, 6.648, 9.034], [10.095, 4.584, 9.858], [2.056, 1.672, 9.805], [1.279, 8.225, 14.715], [9.876, 7.841, 5.803], [8.093, 5.905, 5.64], [4.63, 9.299, 10.905], [2.8, 4.302, 5.569], [1.184, 4.244, 7.642], [7.324, 6.977, 11.503], [9.673, 10.249, 12.32], [1.444, 6.376, 9.296], [9.437, 5.475, 14.325], [3.04, 0.06, 17.568], [4.664, 3.981, 9.269], [5.384, 5.305, 9.872], [3.598, 0.368, 7.854], [8.024, 10.09, 8.598], [1.22, 7.236, 10.671], [7.567, 7.548, 14.956], [4.524, 2.376, 6.164], [1.084, 0.961, 5.933], [5.212, 10.276, 5.848], [9.383, 9.387, 6.044], [9.328, 9.129, 11.283], [9.653, 3.633, 12.29], [2.518, 2.955, 17.31], [1.238, 4.073, 6.03], [2.177, 0.593, 8.643], [4.113, 4.438, 7.821], [3.896, 1.314, 11.752], [6.049, 7.687, 5.834], [2.766, 7.691, 10.971], [2.629, 0.649, 5.452], [8.367, 9.614, 10.067], [1.308, 2.986, 16.206], [6.734, 9.429, 7.834], [9.28, 9.691, 7.649], [1.032, 0.646, 7.52], [7.881, 3.267, 10.264], [1.764, 2.721, 12.238], [0.116, 8.394, 10.572], [10.432, 10.447, 5.351], [4.257, 4.004, 6.264], [5.757, 2.662, 13.084], [5.966, 6.962, 12.408], [9.018, 6.847, 15.088], [8.422, 7.997, 12.062], [0.467, 5.274, 8.662], [5.461, 1.262, 12.301], [7.948, 5.46, 11.519], [3.603, 3.618, 10.441], [6.55, 6.152, 6.147], [5.603, 9.736, 24.837], [8.069, 8.317, 23.494], [3.054, 9.86, 24.95], [4.182, 6.871, 17.476], [4.21, 7.914, 14.918], [0.249, 1.109, 22.889], [10.444, 5.583, 17.729], [0.076, 9.887, 24.993], [9.905, 1.313, 24.64], [4.326, 6.78, 20.469], [0.323, 8.174, 22.907], [9.282, 1.308, 18.93], [9.672, 4.65, 24.507], [9.555, 9.676, 20.506], [1.549, 2.978, 21.214], [9.213, 4.802, 19.205], [6.982, 7.977, 19.118], [0.399, 4.677, 22.931], [3.165, 6.517, 24.878], [8.093, 4.465, 23.323], [5.434, 4.989, 20.724], [0.668, 2.976, 24.787], [8.538, 6.342, 24.968], [6.825, 9.921, 23.267], [6.182, 3.102, 20.854], [9.949, 7.292, 18.97], [6.821, 6.558, 21.359], [0.336, 8.107, 20.688], [5.633, 1.261, 23.031], [5.523, 8.403, 20.594], [4.308, 8.199, 24.388], [1.998, 2.972, 23.261], [2.439, 2.949, 19.338], [2.821, 8.226, 22.974], [1.71, 9.923, 23.344], [9.48, 6.399, 21.334], [4.36, 1.013, 24.641], [10.388, 1.029, 20.664], [1.59, 6.384, 21.116], [9.73, 7.992, 24.545], [0.478, 6.402, 24.849], [6.823, 10.067, 21.237], [2.898, 4.764, 23.033], [9.419, 2.86, 20.994], [5.886, 1.703, 25.649], [2.753, 6.35, 19.222], [6.454, 1.087, 19.082], [8.756, 2.922, 25.349], [7.034, 6.291, 23.45], [10.493, 4.573, 20.928], [8.144, 0.832, 23.919], [5.467, 4.973, 22.822], [4.428, 4.9, 24.542], [8.147, 6.503, 19.798], [1.341, 1.117, 19.25], [10.118, 8.078, 14.835], [3.789, 4.477, 19.599], [3.584, 2.977, 24.712], [1.476, 9.951, 21.255], [5.522, 8.267, 22.738], [1.789, 6.119, 17.331], [5.656, 6.729, 24.825], [2.838, 1.108, 23.12], [1.791, 6.427, 23.28], [3.969, 8.931, 16.855], [4.52, 9.036, 18.894], [6.116, 4.256, 25.329], [1.882, 3.987, 15.057], [2.906, 10.144, 19.632], [6.672, 5.2, 19.113], [5.523, 1.179, 20.859], [6.945, 2.77, 24.409], [8.879, 6.27, 16.66], [6.474, 6.513, 16.896], [6.425, 1.199, 10.986], [1.872, 9.225, 13.568], [5.594, 10.443, 13.25], [1.934, 8.294, 19.319], [0.627, 0.884, 13.358], [7.733, 9.943, 14.974], [1.7, 6.669, 14.44], [5.529, 4.82, 13.117], [3.347, 5.788, 15.616], [8.559, 3.267, 15.353], [8.487, 1.216, 14.561], [5.455, 5.145, 15.267], [0.599, 10.461, 17.134], [0.87, 1.579, 15.576], [5.612, 9.953, 16.366], [7.134, 2.912, 17.082], [8.834, 9.849, 16.683], [4.188, 8.68, 12.934], [7.841, 2.908, 19.005], [1.217, 4.693, 19.261], [5.059, 1.445, 17.326], [3.603, 5.225, 13.291], [4.263, 10.028, 21.136], [3.91, 1.631, 19.683], [8.011, 9.939, 18.766], [1.863, 8.746, 16.141], [10.442, 3.722, 16.796], [0.893, 4.726, 13.185]]}, "structure_after_r2SCAN": {"cell_angstrom": [10.5, 10.5, 31.0], "elements": "Si Si O O Si O Si O Si Si O O O O O O Si O O Si O O Si O O O O O Si O O O O Si O O Si Si O O Si O Si Si O O Si Si O O O O O O Si O O O O O O O Si O O Si O Si Si O O Si O O O O O O Hf O Hf O O O Hf O O O O O O O Hf O O Hf O O O Hf O Hf Hf Hf Hf O Hf O Hf Hf O Hf O O O O O Hf O O Hf Hf O O Hf Hf O O O O O O O O O Hf Hf O O O Hf O Hf Hf O Ca O O O O Ca Ce O Ce Ce Ca O O Ca O O O O Ce Ce O Ca O O O Ca O O Ce", "tags": "010100001110000111011110010011111110011000011100010101100011100111101110222111122111211111221222111121221221211221212112212121111211122211211112111111111111111111111111111111", "positions_angstrom": [[4.026, 0.804, 6.32], [9.005, 4.213, 11.017], [7.85, 9.579, 5.474], [7.001, 7.339, 9.957], [6.425, 9.243, 6.232], [7.815, 1.216, 8.688], [9.622, 6.257, 6.15], [5.628, 2.714, 8.968], [3.661, 8.626, 9.824], [2.844, 2.342, 11.069], [0.802, 6.288, 11.809], [0.784, 2.546, 5.63], [5.471, 4.987, 5.681], [0.204, 5.222, 5.449], [9.85, 6.064, 7.768], [4.553, 7.621, 8.829], [6.954, 2.085, 9.738], [2.406, 9.568, 9.331], [6.724, 6.075, 7.742], [5.88, 6.651, 9.037], [10.117, 4.569, 9.862], [2.046, 1.68, 9.794], [1.598, 8.237, 14.707], [9.876, 7.841, 5.803], [8.093, 5.905, 5.64], [4.704, 9.302, 10.836], [2.8, 4.302, 5.569], [1.184, 4.244, 7.642], [7.432, 6.991, 11.476], [9.82, 10.219, 12.271], [1.481, 6.354, 9.27], [9.788, 5.475, 14.357], [3.555, 0.052, 17.474], [4.678, 3.993, 9.26], [5.419, 5.303, 9.876], [3.598, 0.368, 7.854], [8.024, 10.09, 8.598], [1.275, 7.245, 10.623], [7.907, 7.489, 15.009], [4.524, 2.376, 6.164], [1.084, 0.961, 5.933], [5.212, 10.276, 5.848], [9.383, 9.387, 6.044], [9.424, 9.13, 11.223], [9.738, 3.664, 12.331], [2.935, 2.959, 17.214], [1.238, 4.073, 6.03], [2.177, 0.593, 8.643], [4.113, 4.438, 7.821], [3.914, 1.305, 11.692], [6.049, 7.687, 5.834], [2.822, 7.692, 10.924], [2.629, 0.649, 5.452], [8.399, 9.626, 10.067], [1.716, 3.0, 16.126], [6.734, 9.429, 7.834], [9.28, 9.691, 7.649], [1.032, 0.646, 7.52], [7.892, 3.25, 10.332], [1.822, 2.753, 12.22], [0.176, 8.4, 10.454], [10.432, 10.447, 5.351], [4.257, 4.004, 6.264], [5.804, 2.614, 13.012], [6.098, 7.004, 12.399], [9.374, 6.841, 15.138], [8.563, 7.978, 12.016], [0.467, 5.274, 8.662], [5.468, 1.222, 12.24], [8.005, 5.45, 11.532], [3.603, 3.634, 10.415], [6.55, 6.152, 6.147], [6.224, 9.713, 24.751], [8.69, 8.294, 23.409], [3.674, 9.837, 24.865], [4.671, 6.854, 17.38], [4.55, 7.924, 14.856], [0.869, 1.102, 22.805], [10.946, 5.574, 17.694], [0.697, 9.865, 24.908], [10.526, 1.29, 24.555], [4.903, 6.757, 20.364], [0.944, 8.143, 22.825], [9.865, 1.285, 18.861], [10.292, 4.628, 24.422], [10.153, 9.66, 20.452], [2.14, 2.958, 21.126], [9.757, 4.781, 19.176], [7.537, 7.965, 19.057], [1.023, 4.657, 22.852], [3.785, 6.494, 24.792], [8.714, 4.442, 23.238], [5.996, 4.968, 20.647], [1.289, 2.953, 24.701], [9.158, 6.32, 24.882], [7.445, 9.898, 23.182], [6.764, 3.081, 20.739], [10.519, 7.279, 18.913], [7.39, 6.531, 21.283], [0.922, 8.088, 20.624], [6.253, 1.238, 22.946], [6.086, 8.387, 20.509], [4.929, 8.177, 24.303], [2.618, 2.949, 23.176], [2.994, 2.937, 19.245], [3.441, 8.204, 22.889], [2.33, 9.9, 23.258], [10.06, 6.396, 21.274], [4.98, 0.99, 24.556], [10.984, 1.019, 20.604], [2.179, 6.354, 21.033], [10.351, 7.969, 24.46], [1.098, 6.38, 24.764], [7.404, 10.052, 21.139], [3.519, 4.742, 22.948], [10.001, 2.832, 20.928], [6.506, 1.68, 25.563], [3.309, 6.326, 19.155], [7.04, 1.07, 18.994], [9.376, 2.9, 25.264], [7.655, 6.268, 23.365], [11.064, 4.552, 20.872], [8.764, 0.81, 23.834], [6.094, 4.924, 22.739], [5.048, 4.877, 24.457], [8.704, 6.499, 19.735], [1.917, 1.102, 19.181], [10.445, 8.078, 14.842], [4.355, 4.451, 19.506], [4.205, 2.954, 24.626], [2.073, 9.938, 21.178], [6.126, 8.259, 22.647], [2.292, 6.072, 17.261], [6.277, 6.706, 24.739], [3.459, 1.086, 23.034], [2.412, 6.404, 23.194], [4.47, 8.935, 16.777], [5.08, 9.034, 18.792], [6.737, 4.233, 25.243], [2.228, 4.024, 14.965], [3.473, 10.134, 19.555], [7.228, 5.187, 19.044], [6.101, 1.157, 20.77], [7.566, 2.747, 24.324], [9.322, 6.26, 16.7], [6.891, 6.286, 16.895], [6.439, 1.151, 10.94], [2.108, 9.257, 13.542], [5.605, 10.418, 13.191], [2.512, 8.268, 19.25], [0.707, 0.908, 13.355], [8.129, 9.904, 14.97], [2.026, 6.701, 14.337], [5.773, 4.77, 12.997], [3.712, 5.832, 15.526], [8.967, 3.258, 15.282], [8.922, 1.201, 14.514], [5.771, 5.08, 15.136], [1.084, 10.501, 17.114], [1.264, 1.593, 15.514], [6.089, 9.974, 16.238], [7.579, 2.976, 17.014], [9.287, 9.878, 16.62], [4.327, 8.638, 12.869], [8.407, 2.888, 18.931], [1.761, 4.673, 19.184], [5.603, 1.454, 17.274], [3.873, 5.267, 13.192], [4.84, 10.018, 21.046], [4.489, 1.625, 19.574], [8.58, 9.917, 18.75], [2.254, 8.71, 16.112], [10.854, 3.727, 16.744], [1.108, 4.769, 13.147]]}, "run_times": ["melt and quench of 2 cells with the learned potential PET-MAD, 64 runs (174 atoms): 2,897 to 6,172 s each on 4 vCPUs (AMD EPYC, Intel Xeon).", "r²SCAN relaxation, 128 runs (174 atoms): 492 to 6,508 s each on 16 vCPUs (AMD EPYC, Intel Xeon).", "HSE06 single point, 3 runs (174 atoms): 1,021 to 1,399 s each on 16 vCPUs (Intel Xeon)."]}